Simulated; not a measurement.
{"formula": "V2Ir3Ga", "space_group": "P4/mmm", "property": "altermagnetism and spin splitting", "method": {"name": "r²SCAN", "program": "dft", "known_error": "Its classing of a given order agreed with a second analysis for all 137 antiferromagnets in our tests, so it is as sure as the calculated order and structure."}, "notes": ["The values leave out spin–orbit coupling.", "The remaining notes are on the crystal's structure and ground state.", "r²SCAN can give a metal moments that are too large, or that the real one lacks, and can choose the wrong order."], "caution": "The crystal's structure or ground state is in some doubt; see the notes after the results.", "structure": {"cell": {"a": 2.802, "c": 10.545}, "sites": [["V", "2g", 0, 0, 0.1699], ["Ir", "1c", 0.5, 0.5, 0], ["Ir", "2h", 0.5, 0.5, 0.3334], ["Ga", "1b", 0, 0, 0.5]], "relaxed_in": "r²SCAN", "starting_structure": "a calculated one from the Alexandria database"}, "values": {"is_altermagnet": false, "largest_spin_moment_within_a_sphere_μB": 0.72}, "ground_state": {"method": "r²SCAN", "program": "dft", "energy_above_hull_meV_per_atom": 23, "magnetic_order": "antiferromagnetic"}, "notes_on_the_results": {"notes": ["In the calculated order, spins are opposed in 1/4 of the V–V pairs at 2.80 Å and in none at 3.58 Å. The real crystal's pattern can be another.", "It isn't an altermagnet, since a translation takes one spin's atoms to the other's, which makes the two spins' bands the same at every k-point. None of the orders that were searched is one.", "The remaining notes are on the crystal's structure and ground state.", "In its magnetic order, a distortion shifts atoms by up to 0.03 Å, which is averaged out in the structure that is given."]}}